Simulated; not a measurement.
{"formula": "La2Mn2Si2C", "space_group": "C2/m", "property": "magnetic moments under pressure", "method": {"name": "r²SCAN, from cells of slightly less and more volume with the shape and atoms relaxed, at 0 K", "program": "dft", "known_error": "In our tests of r²SCAN on three strongly magnetic metals, the net moment's fall with pressure was within 12% of the measured one in two of them, but three times too small in YFe₂, and in 29 crystals whose d ln m/d ln V was 1 or more, another meta-GGA found no magnetic order in half, and typically differed by a factor of two in the rest."}, "notes": ["The remaining notes are on the crystal's structure and ground state.", "r²SCAN can give a metal moments that are too large, or that the real one lacks, and can choose the wrong order."], "structure": {"cell": {"a": 11.257, "b": 4.09, "c": 7.233, "beta": 126.89}, "sites": [["La", "4i", 0.4393, 0, 0.6982], ["Mn", "4i", 0.1923, 0, 0.081], ["Si", "4i", 0.171, 0, 0.724], ["C", "2a", 0, 0, 0]], "relaxed_in": "r²SCAN", "starting_structure": "a calculated one, made by putting other elements into a structure from the Materials Project or the Crystallography Open Database and relaxing it with the learned potential PET-OMat"}, "values": {"log_moment_slope_with_log_volume": 0.98, "hydrostatic_bulk_modulus_GPa": 71.5}, "ground_state": {"method": "r²SCAN", "program": "dft", "energy_above_hull_meV_per_atom": 30, "magnetic_order": "antiferromagnetic"}, "notes_on_the_results": {"notes": ["With 2% less and more volume (steps of 0.02 in ln V), and the shape and atoms relaxed, in the same magnetic order, the pressure changes by +1.46 and −1.40 GPa, which is a bulk modulus of 71.5 GPa. Each 1% of volume changes a by 0.31%, b by 0.21% and c by 0.20%, and the angles too.", "The integral of the spin density's size, which is 1.04 μB per atom, changes by −1.94% when squeezed and by +1.99% when stretched, so d ln m/d ln V is 0.98."]}, "run_times": {"this_property": ["r²SCAN relaxation in a fixed cell, 7 runs (14 atoms, 320 k-points, spin-polarised): from 35 s (3 steps) to 81 s (4 steps) on 16 vCPUs (Intel Xeon), summing to 6.5 min."]}}